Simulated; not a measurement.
{"material": "amorphous As₃₇Ge₂₄Se₃₉", "nominal_atomic_percent": {"As": 37.0, "Ge": 24.0, "Se": 39.0}, "how_its_cells_were_made": "A learned potential (a NEP) cooled 6 melts of about 99 atoms (starting temperature 1200 K) at 0.7 K/ps, under 0.3 GPa, and another, PET-MAD, annealed them. VASP, in r²SCAN+rVV10 without spin, then relaxed each glass's atoms and volume at 0 K. The melts were cooled under a load, which was chosen to bring six trial glasses near their measured densities. So fast a quench leaves more disorder than a real glass has, and the composition may really crystallise or unmix.", "cell": "Number 5 of 6. One cell's values scatter about the glass's.", "atoms_in_the_cell": {"As": 38, "Ge": 24, "Se": 40}, "structure": {"method": "A learned potential's quench, last relaxed in r²SCAN+rVV10 by our DFT code.", "cubic_cell_side_angstrom": 14.159, "positions_angstrom": {"As": [[2.27, 5.52, 0.6], [12.17, 9.02, 2.72], [11.13, 5.01, 0.95], [4.58, 9.86, 6.89], [11.58, 5.77, 11.39], [11.9, 7.23, 5.94], [1.66, 12.81, 4.45], [11.62, 7.83, 12.8], [12.37, 9.12, 10.82], [5.75, 5.4, 6.76], [12.64, 0.23, 9.34], [2.5, 9.4, 5.57], [1.03, 1.54, 7.03], [3.03, 1.96, 4.03], [4.19, 8.31, 8.82], [11.34, 1.75, 3.5], [11.84, 2.58, 9.69], [9.08, 6.98, 8.47], [3.34, 1.38, 6.42], [12.33, 0.52, 6.89], [1.33, 11.14, 2.7], [14.16, 3.5, 9.7], [11.79, 2.93, 7.22], [7.47, 0.66, 2.37], [11.1, 11.18, 11.31], [7.69, 3.08, 2.14], [0.02, 3.79, 7.23], [12.32, 5.11, 4.75], [13.05, 11.31, 2.16], [0.71, 0.91, 3.92], [14.08, 7.8, 1.78], [12.13, 3.22, 13.77], [1.4, 4.61, 12.53], [0.87, 1.14, 9.44], [1.35, 13.34, 12.75], [13.51, 8.67, 4.76], [2.82, 6.08, 11.08], [12.76, 12.58, 4.24]], "Ge": [[2.22, 12.24, 0.69], [5.94, 7.44, 3.86], [1.37, 10.3, 7.65], [4.8, 9.53, 1.17], [9.81, 0.01, 2.58], [4.96, 3.1, 7.1], [13.07, 5.63, 2.37], [8.16, 3.14, 13.88], [7.03, 1.08, 8.42], [11.37, 7.3, 9.46], [5.52, 11.61, 12.93], [8.32, 12.88, 9.95], [3.72, 13.81, 3.61], [10.34, 12.69, 4.54], [10.03, 3.61, 2.69], [3.12, 11.77, 10.44], [4.65, 3.57, 13.04], [3.61, 6.4, 7.47], [7.8, 9.51, 1.39], [9.06, 10.26, 12.51], [12.34, 1.37, 1.3], [7.43, 14.11, 4.86], [9.11, 5.73, 11.36], [12.42, 10.64, 5.68]], "Se": [[2.63, 2.61, 12.25], [5.01, 5.63, 11.85], [4.19, 4.16, 1.13], [1.03, 11.28, 11.49], [3.56, 13.7, 11.79], [9.79, 10.54, 0.75], [2.74, 4.77, 9.01], [3.95, 7.94, 2.7], [4.08, 13.62, 1.26], [13.22, 10.94, 7.92], [6.49, 12.93, 8.43], [5.11, 10.57, 10.72], [2.08, 7.04, 5.75], [9.93, 5.14, 4.48], [6.25, 10.99, 2.39], [7.98, 12.61, 12.29], [0.76, 4.16, 1.96], [13.92, 7.77, 13.54], [10.04, 10.43, 5.37], [10.1, 2.48, 12.65], [8.0, 7.49, 2.66], [8.76, 4.69, 9.2], [11.0, 13.68, 0.58], [5.33, 12.92, 5.08], [6.42, 8.67, 5.84], [6.37, 1.93, 12.84], [9.86, 11.23, 9.23], [1.88, 8.76, 9.4], [8.19, 7.82, 10.55], [2.65, 12.3, 8.16], [10.03, 14.08, 6.47], [7.9, 5.47, 13.38], [9.01, 1.02, 9.71], [5.4, 2.49, 9.36], [6.46, 8.98, 13.59], [7.13, 2.11, 6.22], [5.5, 5.15, 4.39], [3.06, 10.16, 13.86], [13.15, 6.74, 7.94], [0.49, 0.7, 1.49]]}}, "density": {"method": "The volume that VASP's r²SCAN+rVV10 gave after the learned potential's quench.", "known_error": "It was about 4% under the measured density in 32 chalcogenide glasses and films.", "g_per_cm3": 4.53}, "thermal_conductivity": {"method": "Calculated by the harmonic theory of Allen and Feldman, in r²SCAN+rVV10 without spin, by our plane-wave PAW DFT code. That relaxed the cell's atoms again at its volume, to 0.003 eV/Å, and found its force constants by perturbation theory, at 300 eV and Γ. They were interpolated to 4×4×4 wavevectors, with the long-ranged forces of the Born charges. A mode's diffusivity sums its couplings to the others by the heat flux, and we gave that sum's delta function a Gaussian's standard deviation of 0.44 meV, which is four spacings of the lower half of the modes. The modes have Bose–Einstein statistics, and the structure is frozen at every temperature. Anharmonicity, the long free paths of sound waves, any electrons' heat and a film's interfaces are left out.", "known_error": "It usually reads low, and it failed its check on changes. For about 35 chalcogenide glasses and films at room temperature, it gave a median of about 0.75 of the measured value, and 0.6 to 1.15 for eight in ten. Most bulk selenides read about 0.7, as did Ge₂Sb₂Te₅, the best-measured film, while one laboratory's films and two Te-rich glasses mostly read high. It followed the changes among bulk Ge–Ga–Se glasses, but among like tellurides it did worse than assuming none. Other temperatures are unchecked, and many such glasses soften or crystallise below 600 K.", "at_300_k_w_per_m_k": 0.153, "along_x_y_and_z_at_300_k_w_per_m_k": [0.136, 0.151, 0.172], "by_temperature_w_per_m_k": {"100 K": 0.136, "150 K": 0.146, "200 K": 0.15, "250 K": 0.152, "300 K": 0.153, "400 K": 0.154, "500 K": 0.155, "600 K": 0.155}}, "dielectric_response": {"method": "Perturbation theory in r²SCAN+rVV10 by our DFT code, on one shifted k-point, with the ions' part from the harmonic modes at Γ. One soft mode can dominate that part in a cell.", "known_error": "These weren't checked against measurements, and defect levels in a quenched cell's gap can inflate them. In 99 chalcogenide cells the electronic constant was a median 6% above that of a method in VASP, and the static one 9%. In this cell, the program warned that the k-points may be too few for this response.", "electronic_dielectric_constant": 8.96, "static_dielectric_constant": 11.7, "mean_born_charges_e": {"As": 0.14, "Ge": 2.06, "Se": -1.37}}, "run_times": ["r²SCAN+rVV10 relaxation, perturbation theory with a field and Allen–Feldman sums in our DFT code (102 atoms): 971 s on 16 vCPUs (AMD EPYC)."]}